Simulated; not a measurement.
{"formula": "LaAlS3", "space_group": "P2_1/c", "property": "effective masses", "method": {"name": "r²SCAN without spin–orbit coupling or phonons, as the bare bands' conductivity masses, averaged over each edge's carriers at 300 K", "program": "The DFT code and BoltzTraP2 26.3.1", "known_error": "In our tests against HSE06 with spin–orbit coupling, r²SCAN's mean masses were 8% off for the electrons of 12 semiconductors and 13% off for the holes of nine, which were mostly too light."}, "notes": ["A carrier's mass is the harmonic mean over directions.", "The distance to the next band is the least at one k-point, among the states within 0.1 eV of the edge.", "Coordinates of k are in the reciprocal axes of the conventional cell.", "The remaining notes are on the crystal's structure and ground state.", "The gap in r²SCAN is typically 20 to 30% too narrow, by our tests."], "caution": "The crystal's structure or ground state is in some doubt; see the notes after the results.", "values": {"electron_mass_mₑ": 0.92, "electron_masses_by_direction_mₑ": {"along b": 0.52, "at 8° from c": 0.82, "at 8° from the normal to the bc plane": 7.8}, "electron_density_of_states_mass_mₑ": 1.5, "effective_density_of_conduction_states_at_300_K_per_cm3": 4.5e+19, "conduction_bottom_at": "zone-boundary point k = (0.5, 0, 0)", "distance_to_the_next_conduction_band_eV": 0.78, "hole_mass_mₑ": 2.0, "hole_masses_by_direction_mₑ": {"at 5° from [101]": 1.0, "along [10−1]": 3.0, "along b": 4.9}, "hole_density_of_states_mass_mₑ": 3.4, "effective_density_of_valence_states_at_300_K_per_cm3": 1.6e+20, "valence_top_at": "Γ", "distance_to_the_next_valence_band_eV": 0.0}, "structure": {"cell": {"a": 8.88, "b": 7.291, "c": 8.169, "beta": 116.09}, "sites": [["La", "4e", 0.1252, 0.223, 0.0587], ["Al", "4e", 0.32, 0.6277, 0.9145], ["S", "4e", 0.0242, 0.5211, 0.7867], ["S", "4e", 0.253, 0.6887, 0.6104], ["S", "4e", 0.3877, 0.1841, 0.4522]], "relaxed_in": "r²SCAN", "starting_structure": "a calculated one from the Alexandria database"}, "ground_state": {"method": "r²SCAN", "program": "dft", "energy_above_hull_meV_per_atom": 92, "magnetic_order": "none"}, "notes_on_the_results": {"notes": ["The remaining notes are on the crystal's structure and ground state.", "Another structure of this formula, one built by analogy with a form of LaGaS₃, in space group Pna2_1, lies 91 meV per atom below the crystal."]}, "run_times": {"this_property": ["r²SCAN single point with band energies, 6 runs (20 atoms, 24 k-points): from 12 s (bands at 39 k-points) to 38 s (bands at 120 k-points) on 16 vCPUs, summing to 2.9 min.", "r²SCAN single point with band energies (20 atoms, 24 k-points, bands at 1 k-point): 13 s on 4 vCPUs (AMD EPYC).", "BoltzTraP2, band interpolation and Boltzmann transport (20 atoms, 7 bands, 650 irreducible k-points): 13 s on 4 vCPUs (AMD EPYC).", "Together these used 47 vCPU-minutes."]}}